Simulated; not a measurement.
{"formula": "CsZnPdF5", "space_group": "Imma", "property": "orbital make-up of the electronic states", "method": {"name": "r²SCAN, with Löwdin's projections of the states", "program": "our DFT code", "known_error": "In our tests on 61 crystals, our DFT code and VASP agreed within 0.05 eV on a centre and 1 point on a share nine times in ten, but another choice of orbitals often changes a share by 10 to 60% of itself, and typically moves a centre by 0.1 eV, or by 0.3 for an early metal's d and 0.7 for a metal's p."}, "notes": ["Our DFT code projects the states on free atoms' orbitals, made orthogonal by Löwdin's method, and our own script averages over energy, so counts and shares are approximate.", "A shell's centre is the mean energy of the middle 80% of its filled states, over all its element's atoms, and its marks are the means around their 10% and 90% points. Its count includes its share of the bonds, so a formally empty shell has one too.", "What a shell has below the lowest energy that is counted, as in the 2s bands of N, O and F, is left out, so its count can be short.", "In our tests against measurement (in arXiv:1505.05245 and arXiv:2007.11150), r²SCAN put the d states of Zn and Cd 1.6 to 3.2 eV too high.", "Energies are from the valence-band top, and states are counted down to −12 eV, or −17 for Cs 5p and Zn 3d. A shell may have gaps between its marks, so its centre is a mean and needn't be a level. Weight in a distant band can pull a mark far out, and the centre too.", "The shares of the highest filled and the lowest empty state are means over any states that are degenerate with them. Those within 0.3 eV can differ, since a flatter band nearby can outweigh that state.", "The rest of the states lies in shells that aren't named, such as most elements' outer s, or in no orbital, as between the atoms. Most metals' empty p shells aren't projected on, so their neighbours' counts and shares take in part of that weight.", "The empty d shell of Cs isn't projected on, so the other atoms' shares take in part of that weight.", "These states are calculated without spin–orbit coupling, which would split Cs 5p."], "caution": "The crystal's structure or ground state is in some doubt; see the notes after the results.", "values": {"filled_shells": {"Cs 5p": {"electrons_per_atom": 6.0, "centre_eV": -7.22, "lower_mark_eV": -7.7, "upper_mark_eV": -5.6}, "Zn 3d": {"electrons_per_atom": 9.9, "centre_eV": -4.98, "lower_mark_eV": -6.6, "upper_mark_eV": -3.0}, "Pd 4d": {"electrons_per_atom": 8.4, "centre_eV": -2.16, "lower_mark_eV": -6.2, "upper_mark_eV": -0.9}, "F 2p": {"electrons_per_atom": 5.7, "centre_eV": -4.81, "lower_mark_eV": -7.0, "upper_mark_eV": -2.7}}, "shares_within_0.3_eV_of_the_valence_band_top_percent": {"Pd 4d": 83, "F 2p": 10, "the rest": 6}, "shares_within_0.3_eV_of_the_conduction_band_bottom_percent": {"Pd 4d": 63, "F 2p": 30, "Zn 3d": 1, "the rest": 7}, "shares_of_the_highest_filled_state_percent": {"Pd 4d": 82, "F 2p": 12, "Zn 3d": 1, "the rest": 6}, "shares_of_the_lowest_empty_state_percent": {"Pd 4d": 67, "F 2p": 27, "the rest": 6}}, "structure": {"cell": {"a": 6.498, "b": 7.574, "c": 10.629}, "sites": [["Cs", "4e", 0, 0.25, 0.6155], ["Zn", "4a", 0, 0, 0], ["Pd", "4c", 0.25, 0.25, 0.25], ["F", "4e", 0, 0.25, 0.9318], ["F", "16j", 0.2311, 0.065, 0.12]], "relaxed_in": "r²SCAN", "starting_structure": "a calculated one, made by putting other elements into a structure from the Materials Project or the Crystallography Open Database and relaxing it with the learned potential PET-OMat"}, "ground_state": {"method": "r²SCAN", "program": "our DFT code", "energy_above_hull_meV_per_atom": 0, "magnetic_order": "none"}, "notes_on_the_results": {"notes": ["The highest energy at which Cs 5p holds most of the states is −7.13 eV, with no empty range between that and the next filled states.", "The remaining notes are on the crystal's structure and ground state.", "In our tests on compounds of Rh, Ir, Pd, Pt or Au with oxygen or a halogen, so narrow a gap in r²SCAN was typically 45 to 65% narrower than HSE06's, which may itself be too wide."]}, "run_times": {"this_property": ["Our DFT code, r²SCAN single point with density of states (16 atoms, 5×5×5 k-mesh, 11×11×11 k-mesh for the density of states): 34 s on 16 vCPUs (Intel Xeon)."]}}